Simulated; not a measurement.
{"formula": "MnF2", "space_group": "Pa-3", "property": "electric field gradients and quadrupole couplings", "method": {"name": "r²SCAN+U (U = 1.7 eV on Mn)", "program": "dft", "known_error": "In our tests on 74 crystals, none a known magnet or with a U, 83 quadrupole couplings lay typically 10% from the measured ones, but small ones can be far off, and in four salts with nearly degenerate d orbitals Fe's Mössbauer splittings were mostly 1.6 to 3 times too large."}, "notes": ["The gradients are for atoms at rest. Vzz is the tensor's principal value of largest size. A coupling is the size of eQVzz/h, for the isotope's tabulated quadrupole moment Q (Stone, IAEA, INDC(NDS)-0833, 2021).", "The gradients are those of the magnetic state, whose order, uneven filling of the orbitals or slight distortion can give a site a gradient or an asymmetry that the structure's symmetry forbids. Where it makes a site's atoms differ, the largest is given. An NQR line leaves out the hyperfine field of that order, which would split it.", "The remaining notes are on the crystal's structure and ground state.", "In our tests on five chlorides and bromides, the gap in r²SCAN with a U was up to 1.5 eV too narrow. We have tested no fluoride, whose gap may be several eV too narrow.", "r²SCAN+U can choose the wrong magnetic order, or give one to a crystal that really has none."], "caution": "The crystal's structure or ground state is in some doubt; see the notes after the results.", "values": {"sites": {"Mn": {"Vzz_1e21_V_per_m2": 3.9, "asymmetry": 0.0, "Vzz_axis": "along ⟨111⟩", "isotope": "55Mn", "quadrupole_coupling_size_MHz": 31.1, "highest_NQR_line_MHz": 9.34}, "F": {"Vzz_1e21_V_per_m2": -5.5, "asymmetry": 0.01}}}, "structure": {"cell": {"a": 5.245}, "sites": [["Mn", "4a", 0, 0, 0], ["F", "8c", 0.3363, 0.3363, 0.3363]], "relaxed_in": "r²SCAN+U (U = 1.7 eV on Mn)", "starting_structure": "a calculated one from the Alexandria database"}, "ground_state": {"method": "r²SCAN+U", "program": "dft", "energy_above_hull_meV_per_atom": 8, "magnetic_order": "antiferromagnetic"}, "notes_on_the_results": {"notes": ["Among the atoms of Mn, Vzz lies along 4 different directions.", "By Löwdin's projections, Mn's d orbitals hold 5.18 electrons, and dxy + dx²−y² − (dxz + dyz)/2 − dz² is +0.02, with z along the axis of Vzz. These counts move charge from anions to cations, so they compare only between sites with like neighbours, and to about 0.03 electron. A positive imbalance makes Vzz more positive, but uneven p orbitals, which aren't counted, often outweigh it.", "The remaining notes are on the crystal's structure and ground state.", "The crystal lies 8 meV per atom above another structure of this formula, a measured one (COD 9007535) in space group P4_2/mnm."]}, "run_times": {"this_property": ["r²SCAN+U single point with electric field gradients (12 atoms, 250 k-points, spin-polarised): 17 s on 16 vCPUs (AMD EPYC).", "r²SCAN+U single point (12 atoms, 250 k-points, spin-polarised): 21 s on 16 vCPUs (AMD EPYC).", "Together these used 10 vCPU-minutes."]}}